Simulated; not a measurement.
{"formula": "CaGeSi", "space_group": "P2/m", "property": "orbital make-up of the electronic states", "method": {"name": "r²SCAN, with Löwdin's projections of the states", "program": "our DFT code", "known_error": "In our tests on 61 crystals, our DFT code and VASP agreed within 0.05 eV on a centre and 1 point on a share nine times in ten, but another choice of orbitals often changes a share by 10 to 60% of itself, and typically moves a centre by 0.1 eV, or by 0.3 for an early metal's d and 0.7 for a metal's p."}, "notes": ["Our DFT code projects the states on free atoms' orbitals, made orthogonal by Löwdin's method, and our own script averages over energy, so counts and shares are approximate.", "A shell's centre is the mean energy of the middle 80% of its filled states, over all its element's atoms, and its marks are the means around their 10% and 90% points. Its count includes its share of the bonds, so a formally empty shell has one too.", "Energies are from the Fermi level, and states are counted down to −17 eV. A shell may have gaps between its marks, so its centre is a mean and needn't be a level. Weight in a distant band can pull a mark far out, and the centre too.", "Densities of states are of both spins, and are converged to about 5%, except beside narrow peaks and in dips. Those at the Fermi level are averaged over about 0.1 eV, so beside a steep edge they take in its tail.", "The rest of the states lies in shells that aren't named, such as most elements' outer s, or in no orbital, as between the atoms. Most metals' empty p shells aren't projected on, so their neighbours' counts and shares take in part of that weight.", "The empty d shell of Ca is projected on for the shares, and not for the counts.", "The d shell of Ca is wide enough to take in part of the neighbours' states, so its weight at the Fermi level can be too high."], "caution": "The crystal's structure or ground state is in some doubt; see the notes after the results.", "structure": {"cell": {"a": 5.721, "b": 3.903, "c": 6.756, "beta": 113.14}, "sites": [["Ca", "1a", 0, 0, 0], ["Ca", "1f", 0, 0.5, 0.5], ["Ge", "2m", 0.3999, 0, 0.7954], ["Si", "2n", 0.4048, 0.5, 0.306]], "relaxed_in": "r²SCAN", "starting_structure": "a calculated one from the Alexandria database"}, "values": {"filled_shells": {"Ge 4s": {"electrons_per_atom": 1.5, "centre_eV": -9.07, "lower_mark_eV": -11.6, "upper_mark_eV": -4.5}, "Ge 4p": {"electrons_per_atom": 3.2, "centre_eV": -3.35, "lower_mark_eV": -7.8, "upper_mark_eV": -1.5}, "Si 3p": {"electrons_per_atom": 3.1, "centre_eV": -3.4, "lower_mark_eV": -8.2, "upper_mark_eV": -1.5}}, "states_at_the_fermi_level_per_eV_per_atom": 0.17, "mean_states_per_eV_per_atom_in_ranges_from_the_fermi_level": {"−1.5 to 0 eV": 0.17, "−0.3 to 0 eV": 0.077, "0 to 0.3 eV": 0.31, "0 to 1.5 eV": 0.44}, "shares_at_the_fermi_level_percent": {"Ca 3d": 51, "Ge 4p": 16, "Si 3p": 13, "Ge 4s": 5, "the rest": 16}, "states_at_the_fermi_level_per_eV_per_atom_of_its_element": {"Ca 3d": 0.26, "Ge 4s": 0.024, "Ge 4p": 0.081, "Si 3p": 0.065}}, "ground_state": {"method": "r²SCAN", "program": "our DFT code", "energy_above_hull_meV_per_atom": 16, "magnetic_order": "none"}, "notes_on_the_results": {"notes": ["Within 1.5 eV of the Fermi level the density of states, per eV and atom and averaged over about 0.1 eV, is highest (0.50) at the lower end of that range. Within 1.5 eV of the Fermi level it is lowest (0.050) at −0.25 eV.", "The remaining notes are on the crystal's structure and ground state.", "Another structure of this formula, one from OQMD in space group R-3m, lies 7 meV per atom below the crystal."]}, "run_times": {"this_property": ["Our DFT code, r²SCAN single point with density of states, 2 runs (6 atoms, 378 k-points, 2,431-point k-mesh for the density of states): 15 to 24 s each on 16 vCPUs (Intel Xeon).", "Of these, the runs added for the analysis of the shells (methods run: r²SCAN) used 4.0 vCPU-minutes.", "Of these, the runs added for the analysis of the Fermi level (methods run: r²SCAN) used 6.4 vCPU-minutes.", "A calculation may also rest on runs that weren't added for it."]}}